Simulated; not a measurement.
{"formula": "Na2PdBr5", "space_group": "Cmcm", "property": "band gap", "method": {"name": "HSE06, without phonons or spin–orbit coupling", "program": "dft", "known_error": "In our tests HSE06 closed several narrow gaps, of up to 0.3 eV, and an optical one of 0.75 eV. A zero can also be false where the real crystal has a lower symmetry."}, "notes": ["The calculation keeps the crystal's symmetry, so it could miss a gap that needs orbitals or charges to order, or atoms to pair."], "caution": "The crystal's structure or ground state is in some doubt; see the notes after the results.", "structure": {"cell": {"a": 5.556, "b": 13.127, "c": 12.703}, "sites": [["Na", "8f", 0, 0.1717, 0.0753], ["Pd", "4c", 0, 0.8128, 0.25], ["Br", "4c", 0, 0.3136, 0.25], ["Br", "8f", 0, 0.0541, 0.6152], ["Br", "8f", 0, 0.3214, 0.6098]], "relaxed_in": "r²SCAN+rVV10", "starting_structure": "a calculated one from the Alexandria database"}, "values": {"band_gap_eV": 0.0}, "ground_state": {"method": "r²SCAN+rVV10", "program": "dft", "energy_above_hull_meV_per_atom": 51, "band_gap_eV": 0.0, "magnetic_order": "none"}, "notes_on_the_results": {"notes": ["The remaining notes are on the crystal's structure and ground state.", "In our runs, under 1% of the halogen-rich crystals that began from a measured structure were metals without moments. So the real crystal may distort, split its valences or take moments, and have a gap, though HSE06 seldom opened one in such a metal's own structure."]}, "run_times": {"this_property": ["HSE06 single point with band energies (16 atoms, 40 k-points, bands at 5 k-points): 36 s on 32 vCPUs (Intel Xeon).", "HSE06 single point (16 atoms, 40 k-points): 23 s on 32 vCPUs (Intel Xeon).", "Together these used 31 vCPU-minutes."]}}